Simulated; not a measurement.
{"step": "Al(CH2CHCH2)(CH3)2* → Al(CH3)2* + CH2CHCH2*", "face": "CoAl(110)", "about": "Part of a network of reactions for the thermal atomic layer deposition of CoAl on itself. The slab was cut from the crystal at rev-vdW-DF2's lattice (a = 2.839 Å), and is 6.2 Å thick, with its lowest 50% of atoms held and Al and Co outermost. It's the face that NiAl and RhAl have lowest in rev-vdW-DF2, and its surface energy is 5% above that of CoAl's own lowest, (210), at the middle of the film's range of chemical potentials. In rev-vdW-DF2's tests of this slab with Cl, CO and an adatom, a finer k-mesh than the energies' moved an energy of adsorption by up to 0.02 eV (0.8%), a wider cell (where the site was the same) by 0.006 eV (0.3%), and more held layers by 0.04 eV (1.9%), where the percentages are of those energies' mean size. The clean slab has no moment in rev-vdW-DF2, but r²SCAN+rVV10 has a magnetic state that is 41 meV an atom lower, which isn't used.", "method": "Plane-wave PAW DFT in our DFT code. rev-vdW-DF2 made the structures and vibrations, from starts that learned potentials proposed, and r²SCAN+rVV10, optB88-vdW and RPBE are single points on those structures. optB88-vdW is close kin to rev-vdW-DF2, so their agreement shows little, and RPBE has no dispersion, so it binds large fragments too weakly. A star marks what is adsorbed. Each fragment is alone in its cell on a clean face, where a film that grows is crowded and rough. Energies are electronic, with no zero-point energy unless they say so. The slab is Al32Co32, with its lowest 32 atoms held, in a cell of 0.91 nm² by 22.5 Å, with a dipole correction. Its k-mesh is 2×2 shifted for structures and 3×3 shifted for energies, which are extrapolated from a Gaussian smearing of 0.2 eV. Each energy had a search for lower electronic states. rev-vdW-DF2's also tested for a magnet, and the other methods have spin only where it found one. Wavenumbers are with the slab held still, so by the reduced mass the stretch of a bond to one of its atoms is too low, by up to about half where that atom is much the lighter. Reactants and products are each at their lowest found, and apart, from runs that aren't among those timed here. Free molecules and solids were relaxed in rev-vdW-DF2 too, in cells and meshes of their own, and each method has one cutoff for them and the slab. Atoms count as bonded within 1.22 times the sum of their covalent radii plus 0.1 Å, and hollows of different stacking aren't told apart.", "search": "The learned potential PET-MAD began 32 scans, and refined the lowest, which it also tried at 24 other places. Another learned potential climbed from 32 copies of the lowest tops. DFT tried 2 of the lowest paths, and a lower one may exist. Moves between sites and conformers are taken to be faster than the step. One calculator jumped between all these structures, which is the likely cause of any warning on its trajectory's energy.", "known_errors": ["Against 15 barriers of small molecules on Ru, Rh, Ir and NiAl, derived from measurements (three are those of functionals that match molecular beams, one of them RPBE), the mean absolute error was 0.41 eV (46% of the mean size) in rev-vdW-DF2, 0.50 (55%) in r²SCAN+rVV10, 0.35 (39%) in optB88-vdW and 0.16 (18%) in RPBE. On average rev-vdW-DF2 put the 7 from the gas 0.56 eV (77%) too low, the 5 splittings on the surface 0.29 eV (31%) too low and the 3 recombinations 0.28 eV (22%) too high. In rev-vdW-DF2, 29 differences between them of over 0.2 eV (0.87 on average) were 58% off, and 86% had the right sign. So rev-vdW-DF2 missed our pass mark (0.2 eV and 25%, with differences under 50% off and 85% right in sign). RPBE met it. Trends between faces are barely tested. No measured case had a halogen, a precursor or a large ligand, or was on Mo or a silicide.", "In all 26 whole reactions that were checked against tabulated enthalpies (of metal halides, carbonyls and RuO₄), all four methods put the way from the gaseous precursor to the film too far uphill, by a mean 1.6 to 1.9 eV a molecule (47% to 57% of the mean size). Their spread doesn't show this error, and how it's shared among the steps is unknown.", "A random 162 steps were searched again on PET-MAD alone, about three times as hard and from another seed. In rev-vdW-DF2 its top was over 0.1 eV lower (about 14% of a typical barrier) in 24, and that much higher in 11. Only 10 of the lower ones were converged saddles that lead to the products, and those were at most 0.5 eV lower.", "As a test of the program alone, VASP made r²SCAN+rVV10 single points on the same structures for 1099 steps of smaller fragments without spin. Its barriers differed from our DFT code's by a mean 0.004 eV (0.6% of their mean size), and by at most 0.03."], "outcome": "On the lowest proposed path DFT couldn't converge this step's saddle, so the barrier is only an estimate, which may be too high or too low. The top is no stationary point: DFT relaxed it with its reacting coordinates held where PET-MAD's path was highest, and with springs on any other bond within the adsorbate that was about to part. ", "reaction_energy_eV": {"rev-vdW-DF2": -0.01, "r²SCAN+rVV10": 0.02, "optB88-vdW": 0.0, "RPBE": -0.12, "range": "0.14 eV, of values near zero (0.03 eV without RPBE)", "signs": "too near zero to tell"}, "in_rev-vdW-DF2": {"apart": {"Al(CH2CHCH2)(CH3)2*": "Al to 2 Al and 2 Co; C to 1 Co (×3)", "Al(CH3)2*": "Al to 2 Al and 2 Co", "CH2CHCH2*": "C to 1 Co (×3)"}, "at_the_top": {"bonds_to_the_slab_Å": {"Al1–Co(s)": [2.34], "C2–Co(s)": [2.04], "C5–Co(s)": [2.23], "C7–Co(s)": [2.04]}, "own_bonds_Å": {"C2–C5": 1.47, "C5–C7": 1.44, "Al1–C10": 1.99, "Al1–C14": 1.99}, "bader_charge_e": 0.04, "bader_charges_e": {"Al1": 2.04, "C2": -0.19, "C5": -0.19, "C7": -0.18, "C10": -0.71, "C14": -0.71}, "work_function_eV": {"clean": 5.0, "with_it": 4.64}, "d_band_centre_of_the_bonded_atoms_when_clean_eV": -0.72, "largest_move_of_a_slab_atom_Å": 0.21, "wavenumbers_cm-1": "31i 18i 49 63 73 91 110 124 138 152 168 245 280 393 414 488 529 551 587 622 633 662 708 722 894 906 935 976 1002 1155 1159 1170 1186 1331 1383 1387 1390 1398 1420 1432 2901 2903 2922 2943 2969 2972 2980 2995 3003 3004 3064", "structure_Å": "Al1 0.00 0.00 2.16; C2 1.74 2.65 1.99; H3 1.89 1.71 2.55; H4 0.89 3.21 2.42; C5 2.97 3.44 1.89; H6 3.89 2.89 2.16; C7 3.04 4.87 2.02; H8 2.14 5.38 2.38; H9 3.96 5.28 2.44; C10 1.43 -0.83 3.26; H11 1.14 -1.89 3.43; H12 2.44 -0.86 2.82; H13 1.49 -0.36 4.25; C14 -1.48 0.70 3.28; H15 -1.11 1.03 4.27; H16 -2.07 1.52 2.84; H17 -2.18 -0.14 3.46; Co(s) -0.06 -0.07 -0.18; Co(s) 1.62 2.31 -0.01; Co(s) 3.23 4.58 0.00"}}, "notes": ["No barrier was sought between the gas and its adsorbed state."], "doubts": ["Some of these results are doubtful; see the notes after them."], "notes_on_the_results": {"doubts": ["Al(CH2CHCH2)(CH3)2* is 0.43 eV higher in rev-vdW-DF2 in the lowest pose found with no bond past the usual limit."]}, "run_times": ["a search for a fragment's poses with the learned potential PET-MAD (81 atoms): 1,116 s on 16 vCPUs (Intel Xeon).", "a search for a step's saddles with the learned potential PET-MAD (81 atoms): 1,480 s on 16 vCPUs (AMD EPYC).", "rev-vdW-DF2 search for a saddle and its ends in our DFT code, with the learned potential PET-MAD choosing the steps, 2 runs (81 atoms): 659 to 1,286 s each on 16 vCPUs (AMD EPYC).", "rev-vdW-DF2 relaxation of a slab in our DFT code (64 atoms): 17 s on 16 vCPUs (AMD EPYC).", "rev-vdW-DF2 single point on a slab in our DFT code, with a search for lower electronic states, 3 runs (64 to 81 atoms): 11 to 485 s each on 16 vCPUs (AMD EPYC).", "r²SCAN+rVV10 single point on a slab in our DFT code, with a search for lower electronic states, 2 runs (64 to 81 atoms): 62 to 106 s each on 16 vCPUs (AMD EPYC).", "optB88-vdW single point on a slab in our DFT code, with a search for lower electronic states, 2 runs (64 to 81 atoms): 23 to 51 s each on 16 vCPUs (AMD EPYC).", "RPBE single point on a slab in our DFT code, with a search for lower electronic states, 2 runs (64 to 81 atoms): 15 to 34 s each on 16 vCPUs (AMD EPYC).", "searches for saddles and their ends with a learned potential, and not DFT (81 atoms): 17 s on one shared H100.", "rev-vdW-DF2 force constants of an adsorbate by finite differences in our DFT code, 3 runs (81 atoms): 297 to 480 s each on 16 vCPUs (AMD EPYC)."]}